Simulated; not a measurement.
{"formula": "MoF3", "space_group": "R-3c", "property": "magnetic ordering temperature, exchange couplings and magnons", "method": {"name": "r²SCAN+U (U = 2.7 eV on Mo) fit to collinear orders' energies, with a classical Monte Carlo", "program": "The DFT code and UppASD 6.0.2", "known_error": "On oxides and fluorides with a U it was mostly too low, and came within a quarter of the measured ordering temperature for 7 of 9 in our first test but only 1 of 11 in a second, where it gave 0.1 to 2 times the measured one, and it was far too high for a ferromagnetic iodide."}, "notes": ["The couplings are from the energies of collinear orders, with the relaxed crystal held. 15 runs were made, in cells of up to 32 atoms. The k-meshes have 24 to 108 points.", "The magnons are from linear spin-wave theory without anisotropy.", "The Curie–Weiss temperature is much rougher than an ordering temperature, and can have the wrong sign where couplings compete.", "A coupling's neighbours are the number of such pairs that an atom of its first site has, on average.", "With the same couplings, quantum spins S would have mean-field and Curie–Weiss temperatures (S + 1)/S times as large as these classical ones.", "With a U the couplings and magnons may still be too strong. Classical spins order too low, which can hide that in the temperature.", "The remaining notes are on the crystal's structure and ground state.", "The gap in r²SCAN+U may be too narrow, but a U on Mo or W can also open a gap in a crystal that is really a metal.", "r²SCAN+U can choose the wrong magnetic order, or give one to a crystal that really has none."], "values": {"neel_temperature_K": 42, "mean_field_temperature_K": 57, "curie_weiss_temperature_K": -52, "model_keeps_the_order": true, "magnon_bandwidth_meV": 10.0, "fastest_magnon_speed_km_per_s": 3.6, "mean_spins_with_what_they_induce_μB": {"Mo": 3.0}, "chief_couplings": [{"pair": "Mo–Mo", "distance_Å": 3.86, "neighbours": 6, "spins": "opposed", "J_meV": -2.35}, {"pair": "Mo–Mo", "distance_Å": 5.19, "neighbours": 6, "spins": "parallel", "J_meV": 0.04}, {"pair": "Mo–Mo", "distance_Å": 5.72, "neighbours": 6, "spins": "parallel", "J_meV": 0.02}, {"pair": "Mo–Mo", "distance_Å": 6.47, "neighbours": 6, "spins": "opposed", "J_meV": 0.01}, {"pair": "Mo–Mo", "distance_Å": 7.72, "neighbours": 6, "spins": "parallel", "J_meV": 0.03}]}, "measured": ["The measured magnetic order is antiferromagnetic, in a G-type pattern, at low temperature (quoted by Li et al., Journal of Solid State Chemistry, 2015).", "The measured Néel temperature is 185 K (quoted by Li et al., Journal of Solid State Chemistry, 2015).", "A real order can be non-collinear, or repeat over a longer distance than any of the few arrangements that are calculated.", "Measured: Néel temperature 185 K (NMR)."], "structure": {"cell": {"a": 5.188, "c": 14.615}, "sites": [["Mo", "6b", 0, 0, 0], ["F", "18e", 0.3594, 0, 0.25]], "relaxed_in": "r²SCAN+U (U = 2.7 eV on Mo)", "starting_structure": "a measured one from the Crystallography Open Database"}, "ground_state": {"method": "r²SCAN+U", "program": "dft", "energy_above_hull_meV_per_atom": 0, "magnetic_order": "antiferromagnetic"}, "notes_on_the_results": {"notes": ["They are fitted to E = −Σ J e·e over pairs of unit vectors, so a positive J favours parallel spins. There are 6 couplings, out to 7.7 Å, which take in those of longer bonds. Of the couplings, 1 is too small to tell from none, and taken as none. The fit misses the energies by 0.00 meV per spin, where those energies span 14 meV per spin.", "All of one atom's couplings add up to: Mo +14.7 meV. In such a sum each counts as positive where it favours this order. In the model, parallel spins lie 14 meV per spin above this order, with the structure held.", "In the model this order is stable against every small turn, so no spiral, canting or other order lies lower."]}, "run_times": {"this_property": ["r²SCAN+U single point, 9 runs (spin-polarised): from 5 s (8 atoms, 108 k-points) to 40 s (16 atoms, 48 k-points) on 4 vCPUs, summing to 3.5 min.", "r²SCAN+U single point, 6 runs (32 atoms, 24 k-points, spin-polarised): 10 to 25 s each on 16 vCPUs, summing to 88 s.", "UppASD, classical Heisenberg Monte Carlo temperature scan with the model's ground state and spin waves (2 spins and 30 couplings per cell, supercells of some thousands of spins): 21 s on 16 vCPUs (AMD EPYC).", "Together these used 43 vCPU-minutes."]}}